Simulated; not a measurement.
{"formula": "K2PbTe3O12", "space_group": "R-3m", "property": "electric field gradients and quadrupole couplings", "method": {"name": "r²SCAN", "program": "dft", "known_error": "In our tests on 74 crystals, 83 quadrupole couplings of various elements lay typically 10% from the measured ones, and within 25% four times in five, though small ones can be far off."}, "notes": ["The gradients are for atoms at rest. Vzz is the tensor's principal value of largest size. A coupling is the size of eQVzz/h, for the isotope's tabulated quadrupole moment Q (Stone, IAEA, INDC(NDS)-0833, 2021). A site's number counts its element's sites in the structure's order.", "Spin–orbit coupling is left out, which can move the gradients at and beside Pb and Te. In our tests it moved some heavy elements' by next to nothing, and Bi's in Bi₂Se₃ by over half.", "We haven't compared a gradient at Pb with measurement, so the known error doesn't cover it.", "The remaining notes are on the crystal's structure and ground state.", "The gap in r²SCAN is typically 20 to 30% too narrow, by our tests."], "values": {"sites": {"K": {"Vzz_1e21_V_per_m2": -0.137, "asymmetry": 0.0, "Vzz_axis": "along c", "isotope": "39K", "quadrupole_coupling_size_MHz": 0.2, "highest_NQR_line_MHz": 0.1}, "Pb": {"Vzz_1e21_V_per_m2": 3.17, "asymmetry": 0.0}, "Te": {"Vzz_1e21_V_per_m2": -18.3, "asymmetry": 0.28}, "O1": {"Vzz_1e21_V_per_m2": 14.6, "asymmetry": 0.54, "isotope": "17O", "quadrupole_coupling_size_MHz": 9.03, "highest_NQR_line_MHz": 2.58}, "O2": {"Vzz_1e21_V_per_m2": 13.5, "asymmetry": 0.72, "isotope": "17O", "quadrupole_coupling_size_MHz": 8.39, "highest_NQR_line_MHz": 2.33}}}, "structure": {"cell": {"a": 7.268, "c": 17.802}, "sites": [["K", "6c", 0, 0, 0.3753], ["Pb", "3a", 0, 0, 0], ["Te", "9d", 0.5, 0, 0.5], ["O", "18h", 0.1317, 0.8683, 0.1817], ["O", "18h", 0.1474, 0.8526, 0.9382]], "relaxed_in": "r²SCAN", "starting_structure": "a guess, made by putting other elements into another crystal's structure, and relaxing or resizing it with learned potentials"}, "ground_state": {"method": "r²SCAN", "program": "dft", "energy_above_hull_meV_per_atom": 0, "magnetic_order": "none"}, "run_times": {"this_property": ["r²SCAN single point with electric field gradients (18 atoms, 5×5×5 k-mesh): 14 s on 4 vCPUs (Intel Xeon)."]}}